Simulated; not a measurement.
{"formula": "Pt2GaSe3", "space_group": "P-3m1", "property": "band gap", "method": {"name": "HSE06, without phonons or spin–orbit coupling, but for the values that name the coupling", "program": "dft", "known_error": "In our tests HSE06 closed several narrow gaps, of up to 0.3 eV, and an optical one of 0.75 eV. A zero can also be false where the real crystal has a lower symmetry."}, "notes": ["The calculation keeps the crystal's symmetry, so it could miss a gap that needs orbitals or charges to order, or atoms to pair."], "values": {"band_gap_eV": 0.0, "band_gap_with_spin_orbit_eV": 0.0}, "structure": {"cell": {"a": 7.44, "c": 4.988}, "sites": [["Pt", "1a", 0, 0, 0], ["Pt", "3e", 0.5, 0, 0], ["Ga", "2d", "1/3", "2/3", 0.3121], ["Se", "6i", 0.1715, 0.8285, 0.744]], "relaxed_in": "r²SCAN+rVV10", "starting_structure": "a calculated one from the Alexandria database"}, "ground_state": {"method": "r²SCAN+rVV10", "program": "dft", "energy_above_hull_meV_per_atom": 73, "band_gap_eV": 0.0, "band_gap_with_spin_orbit_eV": 0.0, "magnetic_order": "none"}, "notes_on_the_results": {"notes": ["When HSE06 is made self-consistent with spin–orbit coupling, there is still no gap."]}, "run_times": {"this_property": ["HSE06 single point with band energies (12 atoms, 72 k-points, bands at 5 k-points): 97 s on 16 vCPUs (Intel Xeon).", "HSE06 single point (12 atoms, 72 k-points): 41 s on 16 vCPUs (Intel Xeon).", "r²SCAN+SOC single point with band energies (12 atoms, 144 k-points, with a search for the band edges over many further k-points): 16 s on 16 vCPUs (AMD EPYC).", "HSE06+SOC single point with band energies (12 atoms, 72 k-points, bands at 2 k-points): 7.2 min on 32 vCPUs (Intel Xeon).", "r²SCAN single point, 2 runs (12 atoms): 11 s (36 k-points) and 43 s (480 k-points) on 4 vCPUs (Intel Xeon).", "r²SCAN single point with band energies (12 atoms, 243 k-points, bands at 132 k-points): 6 s on 16 vCPUs (AMD EPYC).", "Together these used 4.6 vCPU-hours."]}}